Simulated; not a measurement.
{"formula": "Rb3Na3MgBr8", "space_group": "R-3m", "property": "refractive index and optical absorption", "method": {"name": "r²SCAN+rVV10 by independent particles, moved to HSE06's gap, without excitons, local fields, phonons or spin–orbit coupling", "program": "dft", "known_error": "In our tests on 54 crystals with direct gaps over 1.2 eV, it missed the refractive index measured below the gap by 3% on average, while Abbe numbers were about a quarter too high, and absorption near the edge was often only half the measured."}, "notes": ["The onsets rest on HSE06's gap, which is too narrow in such halides, and leave out excitons, which lower a real edge and so take back part of that error. In our tests on five, that gap lay from 1.5 eV under the measured edge of absorption to 0.3 above it.", "The remaining notes are on the crystal's structure and ground state.", "The gap of a halide in r²SCAN+rVV10 is typically 25 to 35% too narrow, by our tests."], "caution": "Some of these results are doubtful; see the notes after them.", "values": {"refractive_index_at_long_wavelengths": 1.65, "electronic_permittivity": 2.72, "refractive_index_at_589_nm": 1.67, "refractive_index_at_589_nm_by_polarisation": {"across c": 1.67, "along c": 1.68}, "birefringence_at_long_wavelengths": 0.013, "birefringence_at_589_nm": 0.014, "abbe_number": 37, "onset_of_direct_absorption_at_1_per_μm_eV": 5.29, "onset_above_band_gap_eV": 0.03, "onset_of_direct_absorption_at_10_per_μm_eV": 6.26, "direct_absorption_at_589_nm_per_μm": 0, "efficiency_of_an_ideal_solar_cell_0.5_μm_thick_by_direct_absorption_percent": 0.0}, "structure": {"cell": {"a": 8.559, "c": 23.374}, "sites": [["Rb", "9d", 0.5, 0, 0.5], ["Na", "9e", 0.5, 0, 0], ["Mg", "3a", 0, 0, 0], ["Br", "6c", 0, 0, 0.2637], ["Br", "18h", 0.1529, 0.8471, 0.0648]], "relaxed_in": "r²SCAN+rVV10", "starting_structure": "a calculated one from the Alexandria database"}, "ground_state": {"method": "r²SCAN+rVV10", "program": "dft", "energy_above_hull_meV_per_atom": 42, "magnetic_order": "none"}, "notes_on_the_results": {"notes": ["Every transition is moved up by 0.62 eV, which makes the least direct gap 5.26 eV, as in HSE06. That is also its band gap.", "The transition across r²SCAN+rVV10's least direct gap, at Γ, is allowed: its Kane energy 2|p|²/m is 3.85 eV, as a mean over polarisations (5.8 across c and 0.00 along c). That is summed over the 2 transitions within about 0.03 eV of the lowest. Another strong transition lies only 0.11 eV higher, and isn't counted.", "Some polarisation reaches 1 per μm at 5.27 eV, and at 5.38 eV all of them do, a spread of 0.10 eV. By axis, it is first reached at 5.27 eV across c and 5.38 eV along c.", "Up to 12 eV, the mean ε₂, smoothed by 0.1 eV, has peaks of 4.2 at 8.3 eV and 5.3 at 10.8 eV.", "Spin–orbit coupling, which is left out, narrows the least direct gap by 0.17 eV, and may move the onsets by as much."]}, "run_times": {"this_property": ["HSE06 single point with band energies (15 atoms, 16 k-points, bands at 2 k-points): 31 s on 16 vCPUs (Intel Xeon).", "r²SCAN+rVV10 single point with independent-particle optics (15 atoms, 50 k-points, 146 bands, k·p interpolation between the k-points): 2.5 min on 4 vCPUs (Intel Xeon).", "r²SCAN+rVV10 single point with independent-particle optics (15 atoms, 50 k-points, 1 k-point for the optics, 46 empty bands): 59 s on 4 vCPUs (Intel Xeon).", "Together these used 22 vCPU-minutes."]}}